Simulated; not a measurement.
{"step": "NH3* + F* → NH2* + HF*", "face": "CoSi(100)", "about": "Part of a network of reactions for the thermal atomic layer deposition of CoSi on itself. The slab was cut from the crystal at rev-vdW-DF2's lattice (a = 4.419 Å), and is 7.5 Å thick, with its lowest 50% of atoms held and Co and Si outermost. In rev-vdW-DF2 it had the lowest surface energy, by only 1 to 3%, of 29 endings of 6 low-index faces that aren't polar, each in its smallest cell, at chemical potentials midway between those of the film's equilibria with its two neighbouring solids. In rev-vdW-DF2's tests of this slab with Cl, CO and an adatom, a finer k-mesh than the energies' moved an energy of adsorption by up to 0.008 eV (0.5%), a wider cell (where the site was the same) by 0.005 eV (0.3%), and more held layers by 0.01 eV (0.7%), where the percentages are of those energies' mean size. The clean slab has no moment in rev-vdW-DF2, but r²SCAN+rVV10 has a magnetic state that is 20 meV an atom lower, which isn't used.", "method": "Plane-wave PAW DFT in our DFT code. rev-vdW-DF2 made the structures and vibrations, from starts that learned potentials proposed, and r²SCAN+rVV10, optB88-vdW and RPBE are single points on those structures. optB88-vdW is close kin to rev-vdW-DF2, so their agreement shows little, and RPBE has no dispersion, so it binds large fragments too weakly. A star marks what is adsorbed. Each fragment is alone in its cell on a clean face, where a film that grows is crowded and rough. Energies are electronic, with no zero-point energy unless they say so. The slab is Co48Si48, with its lowest 48 atoms held, in a cell of 1.17 nm² by 22.5 Å, with a dipole correction. Its k-mesh is 2×2 shifted for structures and 3×3 for energies, which are extrapolated from a Gaussian smearing of 0.2 eV. Each energy had a search for lower electronic states. rev-vdW-DF2's also tested for a magnet, and the other methods have spin only where it found one. Wavenumbers are with the slab held still, so by the reduced mass the stretch of a bond to one of its atoms is too low, by up to about half where that atom is much the lighter. Reactants and products are each at their lowest found, and apart, from runs that aren't among those timed here. Atoms count as bonded within 1.22 times the sum of their covalent radii plus 0.1 Å, and hollows of different stacking aren't told apart.", "search": "The learned potential PET-MAD began 18 scans and 40 guesses with the bonds half made, and refined the lowest, which it also tried at 24 other places. Another learned potential climbed from 32 copies of the lowest tops. DFT tried 1 of the lowest paths, and a lower one may exist. Moves between sites and conformers are taken to be faster than the step. One calculator jumped between all these structures, which is the likely cause of any warning on its trajectory's energy.", "known_errors": ["Against 15 barriers of small molecules on Ru, Rh, Ir and NiAl, derived from measurements (three are those of functionals that match molecular beams, one of them RPBE), the mean absolute error was 0.41 eV (46% of the mean size) in rev-vdW-DF2, 0.50 (55%) in r²SCAN+rVV10, 0.35 (39%) in optB88-vdW and 0.16 (18%) in RPBE. On average rev-vdW-DF2 put the 7 from the gas 0.56 eV (77%) too low, the 5 splittings on the surface 0.29 eV (31%) too low and the 3 recombinations 0.28 eV (22%) too high. In rev-vdW-DF2, 29 differences between them of over 0.2 eV (0.87 on average) were 58% off, and 86% had the right sign. So rev-vdW-DF2 missed our pass mark (0.2 eV and 25%, with differences under 50% off and 85% right in sign). RPBE met it. Trends between faces are barely tested. No measured case had a halogen, a precursor or a large ligand, or was on Mo or a silicide.", "A random 162 steps were searched again on PET-MAD alone, about three times as hard and from another seed. In rev-vdW-DF2 its top was over 0.1 eV lower (about 14% of a typical barrier) in 24, and that much higher in 11. Only 10 of the lower ones were converged saddles that lead to the products, and those were at most 0.5 eV lower.", "As a test of the program alone, VASP made r²SCAN+rVV10 single points on the same structures for 1099 steps of smaller fragments without spin. Its barriers differed from our DFT code's by a mean 0.004 eV (0.6% of their mean size), and by at most 0.03."], "outcome": "The top is a saddle that was converged on DFT's forces, with a negative curvature along its mode. DFT relaxations from its two sides gave the structures before and after it. Those could stop at 0.05 eV/Å, so either may be a shelf and no true minimum.", "top_above_the_reactants_eV": {"rev-vdW-DF2": 1.31, "r²SCAN+rVV10": 1.36, "optB88-vdW": 1.36, "RPBE": 1.36, "range": "0.05 eV, 4% of their mean size (0.05 eV without RPBE)"}, "reaction_energy_eV": {"rev-vdW-DF2": 1.15, "r²SCAN+rVV10": 1.21, "optB88-vdW": 1.2, "RPBE": 1.12, "range": "0.09 eV, 8% of their mean size (0.06 eV without RPBE)", "signs": "agree"}, "rates": {"about": "By transition-state theory, at kT/h over the highest in free energy of the top and the two sides, with no tunnelling, diffusion or count of equivalent paths. Where two fragments meet, a constant is per site, and is to be multiplied by both coverages. The adsorbate's atoms vibrate harmonically on a rigid slab, with imaginary modes and those under 50 cm⁻¹ raised to that, which understates the entropy of what is loosely bound.", "°C": [200, 300, 400], "forward": {"rev-vdW-DF2_zero_point_change_to_the_top_eV": -0.09, "rev-vdW-DF2_prefactor_over_the_top_at_300_°C_per_s": "3.9e+12", "log10_rate_constant_per_s": {"rev-vdW-DF2": [-0.5, 1.8, 3.5], "r²SCAN+rVV10": [-1.0, 1.4, 3.1], "optB88-vdW": [-0.9, 1.5, 3.1], "RPBE": [-0.9, 1.5, 3.2], "range": [0.5, 0.4, 0.4], "range_without_RPBE": [0.5, 0.4, 0.4]}}, "backward": {"rev-vdW-DF2_zero_point_change_to_the_top_eV": -0.01, "rev-vdW-DF2_prefactor_over_the_top_at_300_°C_per_s": "1.5e+12", "log10_rate_constant_per_s": {"rev-vdW-DF2": [10.5, 10.8, 11.0], "r²SCAN+rVV10": [10.6, 10.8, 11.0], "optB88-vdW": [10.6, 10.9, 11.1], "RPBE": [9.8, 10.2, 10.5], "range": [0.8, 0.7, 0.6], "range_without_RPBE": [0.1, 0.1, 0.1]}}}, "in_rev-vdW-DF2": {"apart": {"NH3*": "N to 1 Co", "F*": "F to 1 Si", "HF*": "no bond to the slab", "NH2*": "N to 1 Co and 1 Si"}, "along_the_path": {"before": {"eV_against_the_top_on_the_structures_mesh": -0.56, "parting_N1–H4_Å": 1.08, "forming_H4–F5_Å": 1.51, "bonded": "N to 1 Si; F to 1 Co"}, "top": {"eV_against_the_top_on_the_structures_mesh": 0.0, "parting_N1–H4_Å": 1.91, "forming_H4–F5_Å": 0.96, "bonded": "N to 1 Co and 1 Si"}, "after": {"eV_against_the_top_on_the_structures_mesh": -0.18, "parting_N1–H4_Å": 3.26, "forming_H4–F5_Å": 0.95, "bonded": "N to 1 Co and 1 Si"}}, "at_the_top": {"bonds_to_the_slab_Å": {"N1–Si(s)": [1.83], "N1–Co(s)": [2.3]}, "own_bonds_Å": {"N1–H2": 1.02, "N1–H3": 1.02, "H4–F5": 0.96}, "bader_charge_e": -0.7, "bader_charges_e": {"N1": -1.44, "H2": 0.39, "H3": 0.39, "H4": 0.68, "F5": -0.72}, "work_function_eV": {"clean": 4.79, "with_it": 4.38}, "d_band_centre_of_the_bonded_atoms_when_clean_eV": -1.05, "largest_move_of_a_slab_atom_Å": 0.09, "wavenumbers_cm-1": "125i 73 124 155 174 453 508 565 691 790 797 1481 3248 3367 3477", "structure_Å": "N1 0.00 0.00 1.63; H2 -0.83 -0.27 2.16; H3 0.56 0.70 2.12; H4 1.47 -1.07 2.22; F5 2.34 -1.48 2.26; Si(s) 0.44 -0.68 -0.01; Co(s) -0.62 1.48 -0.02"}}, "doubts": ["Some of these results are doubtful; see the notes after them."], "notes_on_the_results": {"doubts": ["NH2* has a moment, but r²SCAN+rVV10 would make the whole slab a magnet. So that method ran without spin, and its energy includes rev-vdW-DF2's change with spin, of -0.00 eV."]}, "run_times": ["a search for a fragment's poses with the learned potential PET-MAD (100 atoms): 189 s on 16 vCPUs (AMD EPYC).", "a search for a step's saddles with the learned potential PET-MAD (101 atoms): 2,043 s on 16 vCPUs (Intel Xeon).", "rev-vdW-DF2 search for a saddle and its ends in our DFT code, with the learned potential PET-MAD choosing the steps (101 atoms): 1,357 s on 16 vCPUs (Intel Xeon).", "rev-vdW-DF2 relaxation of a slab in our DFT code (96 atoms): 26 s on 16 vCPUs (AMD EPYC).", "rev-vdW-DF2 single point on a slab in our DFT code, with a search for lower electronic states, 3 runs (96 to 101 atoms): 20 to 424 s each on 16 vCPUs (AMD EPYC).", "r²SCAN+rVV10 single point on a slab in our DFT code, with a search for lower electronic states, 2 runs (96 to 101 atoms): 140 to 314 s each on 16 vCPUs (AMD EPYC, Intel Xeon).", "optB88-vdW single point on a slab in our DFT code, with a search for lower electronic states, 2 runs (96 to 101 atoms): 38 to 68 s each on 16 vCPUs (AMD EPYC, Intel Xeon).", "RPBE single point on a slab in our DFT code, with a search for lower electronic states, 2 runs (96 to 101 atoms): 33 to 65 s each on 16 vCPUs (AMD EPYC, Intel Xeon).", "searches for saddles and their ends with a learned potential, and not DFT (101 atoms): 21 s on one shared H100.", "rev-vdW-DF2 force constants of an adsorbate by finite differences in our DFT code (101 atoms): 419 s on 16 vCPUs (AMD EPYC)."]}